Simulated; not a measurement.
{"formula": "ZrTaGa", "space_group": "P4/nmm", "property": "electric field gradients and quadrupole couplings", "method": {"name": "r²SCAN", "program": "dft", "known_error": "In our tests on 74 crystals, 83 quadrupole couplings of various elements lay typically 10% from the measured ones, and within 25% four times in five, though small ones can be far off."}, "notes": ["The gradients are for atoms at rest. Vzz is the tensor's principal value of largest size. A coupling is the size of eQVzz/h, for the isotope's tabulated quadrupole moment Q (Stone, IAEA, INDC(NDS)-0833, 2021).", "Spin–orbit coupling is left out, which can move the gradients at and beside Ta. In our tests it moved some heavy elements' by next to nothing, and Bi's in Bi₂Se₃ by over half."], "caution": "Some of these results are doubtful; see the notes after them.", "values": {"sites": {"Zr": {"Vzz_1e21_V_per_m2": -5.2, "asymmetry": 0.0, "isotope": "91Zr", "quadrupole_coupling_size_MHz": 22.1, "highest_NQR_line_MHz": 6.64}, "Ta": {"Vzz_1e21_V_per_m2": -8.84, "asymmetry": 0.0, "isotope": "181Ta", "quadrupole_coupling_size_MHz": 677, "highest_NQR_line_MHz": 145}, "Ga": {"Vzz_1e21_V_per_m2": -3.3, "asymmetry": 0.0, "Vzz_axis": "along c (towards a neighbouring Zr)", "isotope": "69Ga", "quadrupole_coupling_size_MHz": 13.7, "highest_NQR_line_MHz": 6.83}}}, "structure": {"origin_choice": 2, "cell": {"a": 3.883, "c": 7.548}, "sites": [["Zr", "2c", 0.25, 0.25, 0.354], ["Ta", "2a", 0.75, 0.25, 0], ["Ga", "2c", 0.25, 0.25, 0.7337]], "relaxed_in": "r²SCAN", "starting_structure": "a calculated one from the Alexandria database"}, "ground_state": {"method": "r²SCAN", "program": "dft", "energy_above_hull_meV_per_atom": 26, "magnetic_order": "none"}, "notes_on_the_results": {"notes": ["By Löwdin's projections, Ga's p orbital along the axis of Vzz holds 0.98 electrons, and the two across it 0.87 each on average. These counts move charge from anions to cations, so they compare only between sites with like neighbours, and to about 0.03 electron. In our tests an imbalance of under 0.2 electron followed the gradient poorly.", "At Zr and Ta, a coarser mesh of k-points may change the gradient by up to a quarter, or by 0.04 × 10²¹ V/m² where it is small."]}, "run_times": {"this_property": ["r²SCAN single point with electric field gradients (6 atoms, 3,388 k-points): 16 s on 16 vCPUs (Intel Xeon).", "r²SCAN single point with electric field gradients (6 atoms, 1,536 k-points): 27 s on 4 vCPUs (Intel Xeon).", "r²SCAN single point (6 atoms, 810 k-points): 24 s on 4 vCPUs (Intel Xeon).", "Together these used 7.7 vCPU-minutes."]}}